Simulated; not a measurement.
{"title": "Solution and diffusion of S in amorphous Ta₃₆Si₁₄N₅₀", "host": "amorphous Ta₃₆Si₁₄N₅₀", "guest": "S", "method": "Plane-wave PAW DFT in VASP 6.6.1, as means over periodic cells of 100 to 120 atoms that learned potentials quenched. The learned potential PET-MAD-S 1.6 mapped the guest's sites and hops. r²SCAN chose among them, and relaxed the lowest site and the highest saddle. PBEsol and RPBE are single points on those structures, scaled to their own volumes of the host, and may themselves prefer others. The searches, relaxations and vibrations used 400 eV, the k-point (¼, ¼, ¼), Gaussian smearing of 0.15 eV and, for most elements, cheaper PAW files. The final single points used 500 eV, a shifted 2×2×2 mesh and smearing of 0.1 eV, extrapolated to none, with the files N_GW_new, Si, S_h, Ta_pv. Atoms were moved without spin. r²SCAN's final run was repeated from starting moments for the glass alone, and for another structure if that or a rough test of its own gained over 0.01 eV. The lower counts, and the other methods have no spin. r²SCAN favours moments, so a few μB in a cell needn't mean that the real glass is magnetic. The potential's own forces on the glass alone were subtracted from it, and we added weak springs against the glass's rearrangements, which it puts too low. Sites and tops were ranked by DFT's single points, less the potential's estimate of their further relaxation, and it also chose the steps of DFT's relaxations. The highest saddle was converged on DFT's forces, has a negative curvature along its mode, and was relaxed to both sides. The energies of the other sites and tops are r²SCAN's single points at structures that the potential relaxed, and so are too high, and can lie over the converged saddle. The chain's neighbours and jumps are all the potential's, and its sample of places is spread evenly over the potential's ranking.", "lab_check": "This sort of case hasn't been checked against measurements. For H in metallic glasses, the same calculation mostly gave barriers that were too high, by 30 to 80%, and too low a D.", "known_errors": "Six cells with H, O or F were repeated in r²SCAN in four ways: on a 3×3×3 mesh, at 600 eV with more exact PAW files, relaxed on the final settings, and in a second program (our DFT code). The activation energy of diffusion moved by at most 0.08 eV or 6%, and the solution energy by at most 0.03 eV or 14% for H, and 0.11 eV or 3% for O and F. The search can err by more. A harder map, from another seed, changed neither energy in three cells with H. In six with O or F it left the solution energy alone, and changed the activation energy by −7 to +3%, or once by −13% through a fall of the glass's own. In three with Cl it moved the solution energy by −0.9 to +0.2 eV (up to 70%), and the activation energy by −8 to +39%. Relaxing four more sites in DFT gave a lower total energy in 2 of 12 cells with O or F, by 8 and 24% of the activation energy, perhaps through falls of the glass's own. No other guest had these tests. They came before a further search, with the guest in each host atom's place, which a cell names if it had it. Between the cells of one glass, the activation energy of diffusion has a standard deviation of about 15%. The solution energy's is 0.06 eV for H in alloys and 0.2 eV in nitrides and carbides (of a typical 0.4 eV), 0.2 to 0.3 eV for N, O and F (about 10%), 0.3 to 0.4 eV for B, C and Cl (35 to 50%), and 0.2, 0.45 and 0.7 eV for He, S and Ar (about 20%). Br's is 0.7 eV, as large as its typical value. A smaller difference between two hosts may be chance.", "the_host": {"cells": "3 periodic cells with no surface, chosen from four or five for a low energy and no strong Bragg peak, though so small a cell can be partly ordered or demixed. Learned potentials quenched them from the melt (NEP89, under 1 GPa, at about 500 K/ps; PET-MAD-S 1.6 at about 200 K/ps), with springs to keep hot anions from pairing. The learned PET-MAD-S 1.6 annealed each briefly and kept whichever of 320 or more local disturbances, swaps of unlike atoms among them, lowered it, and r²SCAN relaxed it to about zero stress, in our DFT code, which also gave its density and modulus. Such a glass can still settle further, and a deposited film can be more porous, less pure or crystalline.", "atoms_in_a_cell": {"N": 56, "Si": 16, "Ta": 40}, "density_g_cm3": 10.23, "rough_bulk_modulus_GPa": 190.0, "N_within_2.2_Å_of_a_Si_by_cell": [2.3, 2.4, 2.4]}, "definitions": "The guest is one added, neutral atom in a cell of fixed size. No atom is taken out, so a slow reaction with the film could end lower. Its solution energy is that of the lowest site found, over the glass and one atom's share of triplet S₂ gas, in the same method. The activation energy of permeation is that of the highest saddle on the lowest chain of hops found that repeats without end, in whichever direction is easiest, from the same zero, and can be negative. That of diffusion is the difference of the two. Both are for a dilute guest that has found the lowest site, with no pores, surfaces or other guests, and none of the three includes vibrations. A chain restores the glass once in each period, so any easier way that leaves it changed, as by trading places with its atoms, is missed. Sites at which the potential shows that the glass has had a fall of its own aren't used. Where DFT still finds that the glass's moves at the site or the saddle lower it without the guest, that energy counts from the lower glass. The guest's own damage can hide such a fall, and none is taken out of the total energies of the chain and the other places. Vibrations are the guest's own, harmonic, with the host held, and at the saddle the two highest count. All three can be real there, since the unstable mode also moves the host. A zero-point term is to be added to its energy. D can be off by several orders of magnitude, and by most when cold. It's the chain's mean squared jump times the quantum harmonic rate from the lowest site over the highest saddle, with no tunnelling, no other sites filled and no other saddles. Its mean over the cells is geometric. A partial volume comes from the rise in pressure and the host's rough bulk modulus, and so does the estimated change at a relaxed volume, which isn't included in any value. Neighbours are at most 15% farther than the nearest atom, or 28% once each distance is divided by the sum of the two covalent radii. atoms_near gives the x, y and z from the guest, in Å, of the atoms within 3.4 Å. Charges are Bader's.", "means_over_the_cells": {"solution_energy_eV": {"r²SCAN": -1.82, "PBEsol": -2.02, "RPBE": -1.32}, "activation_energy_of_permeation_eV": {"r²SCAN": 2.45, "PBEsol": 1.79, "RPBE": 2.65}, "activation_energy_of_diffusion_eV": {"r²SCAN": 3.72, "PBEsol": 3.36, "RPBE": 3.49}, "zero-point_terms_eV": {"r²SCAN": {"solution_energy": 0.04, "activation_energy_of_permeation": 0.03, "activation_energy_of_diffusion": -0.02}}, "log10_of_D_in_m²_per_s": {"25 °C": {"r²SCAN": -69.7, "PBEsol": -63.5, "RPBE": -65.9, "spread": 6.1}, "100 °C": {"r²SCAN": -57.0, "PBEsol": -52.1, "RPBE": -54.0, "spread": 4.9}, "400 °C": {"r²SCAN": -34.7, "PBEsol": -31.9, "RPBE": -33.0, "spread": 2.7}}, "log10_of_the_ideal_gas's_pressure_in_bar_that_half_fills_the_lowest_site": {"25 °C": {"r²SCAN": -50.3, "PBEsol": -57.1, "RPBE": -33.6, "spread": 23.6}, "100 °C": {"r²SCAN": -38.2, "PBEsol": -43.6, "RPBE": -24.8, "spread": 18.8}, "400 °C": {"r²SCAN": -16.7, "PBEsol": -19.7, "RPBE": -9.3, "spread": 10.4}}}, "methods_agree_on_the_sign_of": {"solution_energy": true, "activation_energy_of_permeation": true}, "methods'_spread_as_a_%_of_the_activation_energy_of_diffusion": 10, "by_cell": {"cell 1": {"search": "On the potential, 220 starts, 100 shakes of the lower sites and 652 rough paths gave sites at 94 places over 1 Å apart, and 42 saddles. No saddles were found to join 15 of the paths that were refined, which count by their highest points. In its further search for the lowest site, 1451 starts had the guest in a host atom's place, and that atom in a hole beside it.", "solution_energy_eV": {"r²SCAN": -1.8, "RPBE": -1.31}, "no_activation_energy": "DFT converged no saddle at the highest top of the lowest chain. r²SCAN's single point at the potential's structure for that top lies 3.78 eV over the lowest site, in total energy on the searches' settings.", "r²SCAN": {"lowest_site": {"neighbours_Å": "Si 2.13, Ta 2.48, Ta 2.64, Ta 2.67", "charge_e": -1.21, "cell's_moment_μB": {"with_the_guest": 0.0, "glass_alone": 0.0}, "wavenumbers_per_cm": "229, 351, 390", "partial_volume_Å³": 16.9, "estimated_change_at_a_relaxed_volume_eV": -0.24, "host's_largest_move_Å": "N 2.31", "without_the_guest": "the glass relaxes to another state, at +0.94 eV on the searches' settings", "atoms_near": "Si -1.93 0.43 -0.79; Ta -0.27 -2.30 0.88; Ta 1.60 2.06 0.42; Ta -0.72 -0.07 2.57; N 1.15 -2.38 -0.74; N -2.76 0.40 0.69; N 0.16 1.98 2.09; N 0.16 3.04 -0.59; N 2.87 1.00 -0.73; N 0.56 -0.45 -3.11; N -2.15 2.02 -1.26; Si 1.35 -1.82 -2.39; N -1.65 -2.87 -0.43; N 0.62 -1.82 2.74; N -2.64 -0.55 -2.02; N 2.49 0.96 2.08"}, "total_energies_over_the_lowest_site's_on_the_searches'_settings_eV": {"an_even_sample_of_the_places": [["1 Si, 3 Ta", 1.23], ["2 Si, 3 Ta", 1.87], ["2 N, 6 Ta", 2.24], ["1 Si, 4 Ta", 2.4], ["3 N, 1 Si, 4 Ta", 3.23], ["2 N, 4 Ta", 2.64], ["1 N, 1 Si, 2 Ta", 3.67], ["1 N, 5 Ta", 4.05], ["1 N, 3 Ta", 4.95], ["1 N, 1 Si, 4 Ta", 6.62]]}}}, "cell 2": {"search": "On the potential, 220 starts, 100 shakes of the lower sites and 698 rough paths gave sites at 116 places over 1 Å apart, and 67 saddles. No saddles were found to join 24 of the paths that were refined, which count by their highest points. Of its 228 minima, 9 weren't used, as the glass there had made a move that, on the potential, also lowers it without the guest. In its further search for the lowest site, 1438 starts had the guest in a host atom's place, and that atom in a hole beside it.", "solution_energy_eV": {"r²SCAN": -1.27, "PBEsol": -1.56, "RPBE": -0.84}, "activation_energy_of_permeation_eV": {"r²SCAN": 2.45, "PBEsol": 1.79, "RPBE": 2.65}, "activation_energy_of_diffusion_eV": {"r²SCAN": 3.72, "PBEsol": 3.36, "RPBE": 3.49}, "r²SCAN": {"lowest_site": {"neighbours_Å": "Ta 2.42, Ta 2.44, Ta 2.47, Ta 2.51, N 2.72, N 2.75, Si 2.76", "charge_e": -1.05, "cell's_moment_μB": {"with_the_guest": 0.0, "glass_alone": 0.0}, "wavenumbers_per_cm": "311, 365, 454", "partial_volume_Å³": 14.3, "estimated_change_at_a_relaxed_volume_eV": -0.14, "host's_largest_move_Å": "N 2.61", "without_the_guest": "the glass relaxes to another state, at +1.04 eV on the searches' settings", "atoms_near": "Ta -0.89 2.23 -0.34; Ta 1.78 -0.93 1.38; Ta -1.30 -1.76 1.15; Ta 1.12 -0.33 -2.22; N 0.91 1.92 -1.68; N 0.01 -0.56 2.69; Si -2.29 0.01 -1.53; N -2.06 -1.64 -0.96; N -1.04 0.54 -2.59; N 2.65 -0.95 -0.52; N 0.64 -2.80 0.91; N -2.70 1.32 -0.41; N -0.09 2.90 1.27; N -2.51 -0.48 1.93; N 2.65 0.94 1.70; N 0.16 -2.10 -2.53"}, "highest_saddle": {"neighbours_Å": "Si 2.03, Ta 2.34, Ta 2.61, Ta 2.63", "charge_e": -1.44, "cell's_moment_μB": {"with_the_guest": 0.0, "glass_alone": 0.0}, "wavenumbers_per_cm": "250, 308, 527", "partial_volume_Å³": 8.9, "estimated_change_at_a_relaxed_volume_eV": -0.07, "host's_largest_move_Å": "Si 1.75", "without_the_guest": "the glass relaxes to another state, at +0.95 eV on the searches' settings", "atoms_near": "Si 1.57 1.14 0.60; Ta -2.10 0.18 -1.03; Si -0.08 -2.12 1.19; Ta -1.25 1.92 1.26; Ta 0.51 0.40 -2.55; Si 0.28 -0.25 2.66; N -1.35 -2.32 -0.04; N -1.02 -1.03 -2.33; N 1.97 -0.94 -1.74; N 0.80 2.67 0.93; N -2.84 0.57 0.86; N 1.41 -2.65 0.44; Ta 0.38 -2.54 -1.64; N 3.00 0.19 0.68"}, "total_energies_over_the_lowest_site's_on_the_searches'_settings_eV": {"an_even_sample_of_the_places": [["2 Si, 2 Ta", 1.37], ["6 N, 1 Si, 4 Ta", 2.01], ["3 N, 4 Ta", 3.34], ["5 Ta", 3.58], ["1 N, 4 Ta", 3.32], ["2 N, 4 Ta", 3.79], ["1 Si, 4 Ta", 4.4], ["1 N, 1 Si, 2 Ta", 4.58], ["1 N, 6 Ta", 5.56], ["1 N, 1 Si, 3 Ta", 5.98]], "one_period_of_the_chain": [{"from": "2 Si, 3 Ta", "site_eV": 3.67, "jump_Å": 1.9, "through": "1 Si, 3 Ta", "converged_saddle_eV": 3.74}, {"from": "1 N, 1 Si, 5 Ta", "site_eV": 2.84, "jump_Å": 0.1, "saddle": "none on the potential"}, {"from": "1 N, 1 Si, 5 Ta", "site_eV": 2.85, "jump_Å": 1.5, "through": "1 N, 1 Si, 4 Ta", "top_eV": 3.27}, {"from": "1 N, 5 Ta", "site_eV": 2.39, "jump_Å": 0.2, "through": "1 N, 1 Si, 5 Ta", "top_eV": 2.54}, {"from": "1 N, 1 Si, 4 Ta", "site_eV": 2.46, "jump_Å": 2.3, "through": "1 N, 5 Ta", "rough_path's_top_eV": 3.8}, {"from": "1 N, 5 Ta", "site_eV": 2.48, "jump_Å": 0.0, "through": "1 N, 5 Ta", "top_eV": 2.88}, {"from": "1 N, 5 Ta", "site_eV": 2.51, "jump_Å": 0.5, "through": "1 N, 5 Ta", "top_eV": 2.68}, {"from": "1 N, 5 Ta", "site_eV": 2.19, "jump_Å": 1.7, "through": "1 Si, 3 Ta", "top_eV": 2.53}, {"from": "1 Si, 3 Ta", "site_eV": 1.74, "jump_Å": 2.4, "through": "1 Si, 3 Ta", "rough_path's_top_eV": 1.98}, {"from": "2 N, 1 Si, 4 Ta", "site_eV": 1.54, "jump_Å": 0.1, "through": "3 N, 4 Ta", "top_eV": 1.42}, {"from": "3 N, 1 Si, 4 Ta", "site_eV": 1.34, "jump_Å": 1.0, "through": "3 N, 1 Si, 5 Ta", "top_eV": 1.39}, {"from": "1 N, 1 Si, 4 Ta", "site_eV": 1.38, "jump_Å": 1.4, "through": "1 Si, 1 Ta", "rough_path's_top_eV": 2.29}, {"from": "2 Si, 1 Ta", "site_eV": 1.85, "jump_Å": 1.9, "through": "2 Si, 1 Ta", "top_eV": 3.15}, {"from": "3 Si, 1 Ta", "site_eV": 2.86, "jump_Å": 0.5, "through": "3 Si, 1 Ta", "rough_path's_top_eV": 3.0}, {"from": "2 Si, 1 Ta", "site_eV": 2.22, "jump_Å": 2.0, "through": "1 Si, 1 Ta", "rough_path's_top_eV": 2.4}, {"from": "1 Si, 3 Ta", "site_eV": 2.18, "jump_Å": 0.1, "through": "1 Si, 3 Ta", "top_eV": 2.19}, {"from": "1 Si, 3 Ta", "site_eV": 1.78, "jump_Å": 0.3, "through": "1 Si, 3 Ta", "top_eV": 1.81}, {"from": "1 Si, 3 Ta", "site_eV": 1.81, "jump_Å": 1.0, "through": "2 Si, 3 Ta", "top_eV": 1.9}, {"from": "2 Si, 2 Ta", "site_eV": 1.55, "jump_Å": 1.5, "through": "2 Si, 2 Ta", "top_eV": 1.97}, {"from": "2 Si, 2 Ta", "site_eV": 1.75, "jump_Å": 0.3, "through": "3 Si, 2 Ta", "top_eV": 1.78}, {"from": "3 Si, 2 Ta", "site_eV": 1.61, "jump_Å": 0.0, "through": "3 Si, 2 Ta", "top_eV": 1.88}, {"from": "3 Si, 2 Ta", "site_eV": 1.85, "jump_Å": 0.5, "through": "2 Si, 3 Ta", "top_eV": 3.83}]}}}, "cell 3": {"search": "On the potential, 220 starts, 100 shakes of the lower sites and 614 rough paths gave sites at 112 places over 1 Å apart, and 51 saddles. No saddles were found to join 14 of the paths that were refined, which count by their highest points. In its further search for the lowest site, 1439 starts had the guest in a host atom's place, and that atom in a hole beside it.", "solution_energy_eV": {"r²SCAN": -2.38, "PBEsol": -2.62, "RPBE": -1.82}, "no_activation_energy": "DFT converged no saddle at the highest top of the lowest chain. r²SCAN's single point at the potential's structure for that top lies 4.82 eV over the lowest site, in total energy on the searches' settings.", "r²SCAN": {"lowest_site": {"neighbours_Å": "Ta 2.43, Ta 2.48, Ta 2.50, Ta 2.64", "charge_e": -1.06, "cell's_moment_μB": {"with_the_guest": 0.0, "glass_alone": 0.0}, "wavenumbers_per_cm": "265, 329, 377", "partial_volume_Å³": 15.2, "estimated_change_at_a_relaxed_volume_eV": -0.15, "host's_largest_move_Å": "N 2.70", "without_the_guest": "the glass relaxes to another state, at +0.34 eV on the searches' settings", "atoms_near": "Ta 1.04 -0.92 -1.99; Ta -2.11 -0.39 -1.25; Ta -0.23 2.13 -1.30; Ta 1.78 -1.42 1.33; N 0.89 -0.41 2.67; N -2.28 1.71 -0.69; N 2.49 -1.46 -0.66; N 0.82 1.00 -2.71; N -0.80 -1.47 -2.53; Si -1.75 -2.47 0.32; N -1.81 -1.65 1.86; N -1.69 1.17 2.48"}, "total_energies_over_the_lowest_site's_on_the_searches'_settings_eV": {"an_even_sample_of_the_places": [["1 Si, 6 Ta", 1.49], ["1 Si, 3 Ta", 2.89], ["1 N, 4 Ta", 2.55], ["2 N, 5 Ta", 3.46], ["1 N, 1 Si, 5 Ta", 3.96], ["1 N, 1 Si, 4 Ta", 5.21], ["1 N, 3 Ta", 5.25], ["1 N, 1 Si, 2 Ta", 5.38], ["1 N, 3 Ta", 5.53], ["1 N, 1 Si, 1 Ta", 6.35]]}}}}, "doubts": ["Some of these results are doubtful; see the notes after them."], "notes_on_the_results": {"doubts": ["In cell 1, at the lowest site one of the host's N atoms has moved 2.3 Å, to another place. The search can miss lower sites of that sort, and the way to this one wasn't calculated.", "In cell 2, the guest at another site set off a fall of the glass's own, of 0.86 eV in r²SCAN on the searches' settings, so this cell isn't fully settled. Counted from that lower glass, the site was less deep. That glass's own saddles weren't calculated, so the activation energies are unsure by about as much as the fall.", "In cell 2, at the lowest site one of the host's N atoms has moved 2.6 Å, to another place. The search can miss lower sites of that sort, and the way to this one wasn't calculated.", "In cell 2, the motion across the highest saddle is chiefly that of the host's atoms, so the guest's own vibrations give a poor prefactor.", "In cell 3, at the lowest site one of the host's N atoms has moved 2.7 Å, to another place. The search can miss lower sites of that sort, and the way to this one wasn't calculated.", "The mean activation energies are over only 1 of the 3 cells."]}, "run_times": ["r²SCAN relaxation of the glass alone, in VASP, 3 runs (112 atoms): 391 to 497 s each on 16 vCPUs (AMD EPYC).", "a map of the guest's sites and hops on the learned potential PET-MAD-S 1.6, 3 runs (113 atoms): 5,162 to 6,163 s each on 32 vCPUs (Intel Xeon).", "r²SCAN single points, relaxations and vibrations at the guest's sites, in VASP, 11 runs (113 atoms): 478 to 2,055 s each on 32 vCPUs (AMD EPYC, Intel Xeon).", "final r²SCAN single point without spin, in VASP, 13 runs (112 to 113 atoms): 595 to 1,117 s each on 32 vCPUs (AMD EPYC, Intel Xeon).", "final r²SCAN single point with spin, in VASP, 3 runs (112 atoms): 1,306 to 1,982 s each on 32 vCPUs (AMD EPYC, Intel Xeon).", "r²SCAN single points with and without spin, in VASP, 10 runs (112 to 113 atoms): 295 to 913 s each on 16 vCPUs (AMD EPYC, Intel Xeon).", "final PBEsol single point without spin, in VASP, 13 runs (112 to 113 atoms): 241 to 436 s each on 32 vCPUs (AMD EPYC, Intel Xeon).", "final RPBE single point without spin, in VASP, 13 runs (112 to 113 atoms): 288 to 469 s each on 32 vCPUs (AMD EPYC, Intel Xeon).", "r²SCAN relaxation of the glass with its guest taken out, in VASP, 33 runs (112 atoms): 429 to 2,020 s each on 16 vCPUs (AMD EPYC, Intel Xeon).", "r²SCAN single points, saddles and vibrations along the guest's chains of hops, in VASP, 3 runs (113 atoms): 5,042 to 19,255 s each on 32 vCPUs (AMD EPYC, Intel Xeon).", "the guest in the host's atoms' places, on the learned potential PET-MAD-S 1.6, 3 runs (113 atoms): 1,849 to 2,043 s each on 32 vCPUs (Intel Xeon).", "r²SCAN single points of the guest's gas or crystal, in VASP (2 atoms): 491 s on 16 vCPUs (AMD EPYC).", "PBEsol single points of the guest's gas or crystal, in VASP (2 atoms): 411 s on 16 vCPUs (AMD EPYC).", "RPBE single points of the guest's gas or crystal, in VASP (2 atoms): 429 s on 16 vCPUs (AMD EPYC)."]}